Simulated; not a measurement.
{"material": "amorphous SiO₂/largely crystalline HfO₂ with an oxide layer of 75% Ti and 25% Mg", "family": "dipole layers between amorphous silica and largely crystalline hafnia", "design": {"dopant": "Mg", "codopant": "Ti", "share": 75}, "added_cations_1e14_per_cm2": {"Mg": 1.81, "Ti": 5.44}, "method": "Learned potentials made this structure. NEP89 quenched the two films, and PET-MAD relaxed them, and then, with every mass set to 25 u, melted the middle of the stack at 5000 K, held it at 3200 K for 4.5 ps, cooled it to 1400 K in 9 ps and then to 100 K, and relaxed it. r²SCAN at 500 eV (PAW, Γ point, dipole correction) then relaxed it for up to 12 steps, towards 0.12 eV/Å. Atoms tagged 0 stayed where the potentials put them, and those tagged 2 moved as one body. The undoped stacks' and crystalline oxides' values were calculated beforehand in the DFT code, with the same PAW files. A threshold shift is the vacuum step of a blank, which is the same stack with a layer of HfO₂, less this stack's.", "check_against_measurements": "This method missed its check: for six elements, differences between mean shifts were 0.32 V off, where 0.25 was allowed and predicting no change gives 0.44. That supports a large change's direction, and not its size. The other quantities are unchecked. Measured with Ti alone, in other stacks: about +0.25 V for 1 nm of its oxide (Maeng et al., Applied Physics Letters 96, 082905, 2010).", "limits": "There is no silicon channel, gate metal or fixed charge, and the layer was put at the interface by hand. The potentials have no explicit long-range electrostatics. PET-MAD's energies favour large dipoles more than r²SCAN's do, so it probably exaggerates differences between layers. The slab's free faces can set its gap. The melt's height is fixed by an assumed volume for each oxide, which the added thickness mostly repeats.", "note": "This is one small glass. Its step scatters from glass to glass by 0.6 to 1.2 V, depending on the layer, so only the mean of many is a prediction. A state's shares are as the DFT code divides it among the atoms, and another division would give other shares.", "zero_of_the_shifts": "The blank only adds HfO₂ to HfO₂, which should shift nothing, yet its vacuum step lies 0.26 ± 0.05 V from that of the stack with no layer, for an unknown cause. So the zero of these shifts is unsure by about that much, and those from the blank were mostly more negative than the measured ones. This layer's mean shift is negative from the blank and positive from the stack with no layer, so the calculation doesn't show which way it moves a threshold.", "threshold_shift_of_all_cells_V": {"mean": -0.209, "standard_error": 0.064, "cells": 125, "mean_from_the_stack_with_no_layer": 0.057}, "r2SCAN": {"vacuum_step_hafnia_less_silica_eV": -1.857, "slab_gap_eV": 2.757, "highest_filled_state_shares": {"O": 0.95, "Si": 0.04, "Hf": 0.0, "Ti": 0.01, "Mg": 0.01}, "lowest_empty_state_shares": {"O": 0.18, "Si": 0.0, "Hf": 0.02, "Ti": 0.79, "Mg": 0.0}, "threshold_shift_V": 0.906, "largest_force_left_eV_per_angstrom": 0.118, "dopants": {"Mg": {"effective_coordination_number": 4.33, "oxygen_bond_angstrom": 2.017, "share_of_its_oxygens_on_Si": 0.44, "share_of_its_oxygens_on_Hf": 0.33}, "Ti": {"effective_coordination_number": 4.34, "oxygen_bond_angstrom": 1.87, "share_of_its_oxygens_on_Si": 0.5, "share_of_its_oxygens_on_Hf": 0.36}}, "Si_O_Si_bridges": 42, "oxygens_on_one_Si": 12, "O_O_bonds": 0}, "structure_from_the_learned_potentials": {"cell_angstrom": [10.5, 10.5, 29.0], "elements": "O O O O Si O O Si O O O Si O O Si O O Si O O O O O O O O O O Si O Si O Si O O Si O Si O O O O Si O Si O O Si O O Si Si Si O O Si O O O O O Si Si O Si Si O Si Si Si O O O O O O O O O O Hf Hf Hf Hf Hf O Hf O O Hf Hf O O O O O O O O Hf O O O Hf Hf O Hf O O Hf Hf O Hf O O Hf O O O O O O Hf O O Hf Hf Hf O O Hf Hf Hf O Hf O O O O O O O O O Ti O O Ti Ti O O O O O O Mg O Ti Ti O Mg O O O O Ti", "tags": "0100001010110000100011001011011001110111011010101010100011111110001101102121212122212111221212222211221212211112222121111221121121112222111112211111111111111111111111", "positions_angstrom": [[1.927, 1.31, 7.823], [8.508, 9.06, 13.248], [3.949, 4.829, 6.052], [0.362, 1.265, 5.702], [1.901, 1.433, 6.19], [4.692, 8.739, 5.568], [6.521, 6.627, 12.442], [2.369, 4.428, 6.182], [1.695, 1.881, 12.558], [0.579, 6.617, 7.625], [2.415, 8.566, 16.111], [7.453, 6.253, 11.163], [9.398, 4.539, 7.403], [5.057, 4.369, 8.252], [8.849, 8.543, 6.247], [2.846, 0.21, 5.675], [10.252, 7.999, 9.906], [0.757, 1.27, 8.939], [10.086, 7.746, 5.526], [2.122, 8.178, 6.046], [9.519, 2.277, 14.095], [8.86, 3.448, 11.691], [7.41, 8.107, 5.614], [7.438, 3.297, 8.628], [5.541, 2.811, 10.335], [5.612, 6.641, 6.861], [4.781, 7.89, 9.667], [2.206, 8.039, 10.173], [5.364, 5.053, 6.821], [0.778, 4.298, 11.914], [4.481, 2.938, 11.53], [6.166, 9.104, 7.686], [8.04, 3.655, 7.151], [3.057, 3.339, 10.891], [10.279, 4.999, 9.688], [8.769, 8.356, 9.454], [9.86, 1.13, 8.135], [8.406, 2.455, 12.922], [4.441, 1.351, 12.041], [0.767, 2.442, 10.05], [2.357, 2.89, 5.628], [8.388, 9.661, 10.409], [2.799, 8.446, 14.483], [6.804, 4.389, 6.34], [1.567, 2.961, 11.377], [1.598, 4.3, 7.637], [0.639, 9.123, 12.08], [5.981, 8.136, 6.378], [6.345, 9.941, 12.091], [1.528, 5.65, 5.427], [4.978, 10.429, 11.4], [9.491, 1.085, 6.547], [6.17, 3.926, 9.382], [8.904, 10.156, 6.096], [3.611, 9.394, 7.874], [0.962, 7.053, 6.108], [4.837, 4.103, 12.622], [0.991, 10.377, 9.741], [7.649, 7.323, 9.986], [8.997, 5.965, 11.759], [6.711, 5.061, 10.387], [7.956, 10.003, 11.959], [3.644, 7.892, 10.841], [8.875, 8.168, 7.821], [4.966, 9.235, 8.764], [0.256, 5.11, 8.141], [3.755, 6.584, 11.77], [9.852, 4.65, 11.224], [3.306, 9.262, 6.274], [0.908, 8.961, 10.536], [5.171, 10.491, 9.774], [8.444, 2.309, 6.327], [2.563, 6.577, 23.511], [2.582, 0.468, 19.849], [2.559, 1.328, 23.514], [1.466, 7.523, 14.208], [6.06, 9.017, 23.57], [9.555, 0.178, 19.888], [4.308, 1.367, 21.56], [3.947, 3.072, 18.356], [9.561, 5.206, 22.04], [4.311, 2.621, 23.144], [0.812, 7.869, 23.141], [9.48, 4.049, 18.241], [7.81, 7.87, 23.141], [0.846, 0.126, 17.962], [0.711, 6.834, 19.411], [5.837, 3.359, 16.328], [7.81, 1.37, 21.559], [0.811, 2.619, 23.142], [0.722, 1.491, 19.473], [2.561, 9.018, 23.573], [2.571, 8.057, 19.434], [0.812, 4.091, 21.753], [0.807, 1.369, 21.558], [2.561, 3.769, 23.571], [9.559, 6.574, 23.512], [7.808, 6.62, 21.557], [1.261, 3.183, 18.628], [2.642, 9.431, 17.981], [6.059, 6.576, 23.512], [9.561, 3.765, 23.565], [6.044, 0.152, 19.856], [2.563, 10.456, 22.045], [9.514, 9.48, 18.198], [6.06, 1.328, 23.514], [6.06, 5.206, 22.041], [7.797, 0.156, 18.003], [9.592, 8.018, 19.699], [7.851, 6.802, 19.392], [4.424, 1.423, 19.432], [7.81, 9.343, 21.754], [6.061, 10.456, 22.044], [9.561, 9.014, 23.565], [6.061, 3.768, 23.568], [7.761, 1.552, 19.458], [4.308, 6.618, 21.555], [7.804, 5.356, 18.007], [4.505, 5.522, 17.825], [3.985, 2.346, 14.556], [6.021, 5.484, 19.907], [4.31, 4.091, 21.754], [4.31, 7.868, 23.142], [9.667, 7.435, 15.277], [4.347, 0.094, 17.865], [7.811, 2.621, 23.142], [6.177, 9.322, 17.901], [6.059, 4.053, 18.217], [4.311, 9.341, 21.755], [2.543, 5.511, 19.712], [2.562, 4.523, 17.945], [4.426, 6.875, 19.375], [9.562, 10.456, 22.042], [0.814, 9.342, 21.755], [2.561, 5.206, 22.041], [7.81, 4.092, 21.753], [9.523, 2.673, 19.736], [7.77, 2.922, 18.0], [6.037, 2.683, 19.738], [6.139, 8.0, 19.507], [4.464, 8.072, 17.618], [9.561, 1.324, 23.514], [0.81, 6.617, 21.557], [9.609, 5.457, 19.917], [0.958, 7.077, 16.122], [7.998, 8.136, 17.763], [2.385, 5.839, 16.274], [8.346, 8.854, 15.203], [10.174, 1.492, 15.577], [4.121, 7.516, 14.307], [10.027, 2.777, 16.745], [3.902, 9.262, 11.694], [2.992, 9.957, 14.012], [7.022, 2.88, 13.643], [5.164, 5.305, 14.793], [10.284, 7.915, 13.24], [0.461, 5.603, 17.734], [2.675, 1.255, 13.979], [4.908, 6.066, 13.098], [8.372, 1.021, 12.193], [4.293, 6.592, 16.116], [9.396, 10.174, 15.948], [1.442, 1.33, 15.297], [0.627, 8.109, 17.679], [6.706, 9.1, 15.83], [5.497, 3.426, 14.614]]}, "structure_after_r2SCAN": {"cell_angstrom": [10.5, 10.5, 29.0], "elements": "O O O O Si O O Si O O O Si O O Si O O Si O O O O O O O O O O Si O Si O Si O O Si O Si O O O O Si O Si O O Si O O Si Si Si O O Si O O O O O Si Si O Si Si O Si Si Si O O O O O O O O O O Hf Hf Hf Hf Hf O Hf O O Hf Hf O O O O O O O O Hf O O O Hf Hf O Hf O O Hf Hf O Hf O O Hf O O O O O O Hf O O Hf Hf Hf O O Hf Hf Hf O Hf O O O O O O O O O Ti O O Ti Ti O O O O O O Mg O Ti Ti O Mg O O O O Ti", "tags": "0100001010110000100011001011011001110111011010101010100011111110001101102121212122212111221212222211221212211112222121111221121121112222111112211111111111111111111111", "positions_angstrom": [[1.927, 1.31, 7.823], [8.531, 8.929, 13.176], [3.949, 4.829, 6.052], [0.362, 1.265, 5.702], [1.901, 1.433, 6.19], [4.692, 8.739, 5.568], [6.544, 6.674, 12.334], [2.369, 4.428, 6.182], [1.738, 1.87, 12.507], [0.579, 6.617, 7.625], [2.569, 8.511, 15.904], [7.468, 6.155, 11.106], [9.398, 4.539, 7.403], [5.057, 4.369, 8.252], [8.849, 8.543, 6.247], [2.846, 0.21, 5.675], [10.233, 8.001, 9.965], [0.757, 1.27, 8.939], [10.086, 7.746, 5.526], [2.122, 8.178, 6.046], [9.596, 2.238, 13.954], [8.912, 3.34, 11.558], [7.41, 8.107, 5.614], [7.438, 3.297, 8.628], [5.504, 2.696, 10.241], [5.612, 6.641, 6.861], [4.795, 7.849, 9.605], [2.198, 8.011, 10.105], [5.364, 5.053, 6.821], [0.787, 4.278, 11.922], [4.462, 2.875, 11.44], [6.166, 9.104, 7.686], [8.04, 3.655, 7.151], [3.051, 3.337, 10.822], [10.317, 5.002, 9.687], [8.754, 8.262, 9.44], [9.86, 1.13, 8.135], [8.478, 2.339, 12.778], [4.377, 1.301, 12.004], [0.758, 2.445, 10.037], [2.357, 2.89, 5.628], [8.208, 9.486, 10.395], [2.951, 8.415, 14.285], [6.804, 4.389, 6.34], [1.577, 2.96, 11.348], [1.598, 4.3, 7.637], [0.734, 9.155, 12.063], [5.981, 8.136, 6.378], [6.32, 9.98, 12.185], [1.528, 5.65, 5.427], [4.963, 10.365, 11.417], [9.491, 1.085, 6.547], [6.148, 3.871, 9.368], [8.904, 10.156, 6.096], [3.611, 9.394, 7.874], [0.962, 7.053, 6.108], [4.863, 4.028, 12.518], [0.998, 10.37, 9.717], [7.722, 7.088, 9.832], [8.981, 5.864, 11.755], [6.648, 4.938, 10.464], [7.92, 9.9, 11.95], [3.64, 7.813, 10.754], [8.875, 8.168, 7.821], [4.966, 9.235, 8.764], [0.256, 5.11, 8.141], [3.75, 6.476, 11.64], [9.873, 4.594, 11.192], [3.306, 9.262, 6.274], [0.933, 8.963, 10.512], [5.186, 10.456, 9.802], [8.444, 2.309, 6.327], [2.756, 6.565, 23.248], [2.769, 0.445, 19.588], [2.752, 1.316, 23.251], [1.634, 7.475, 13.999], [6.254, 9.005, 23.307], [9.752, 0.161, 19.629], [4.501, 1.355, 21.297], [4.116, 3.046, 18.125], [9.755, 5.194, 21.776], [4.505, 2.608, 22.881], [1.006, 7.857, 22.878], [9.693, 4.008, 18.012], [8.003, 7.858, 22.878], [1.03, 0.078, 17.716], [0.901, 6.803, 19.158], [6.034, 3.298, 16.139], [8.004, 1.358, 21.296], [1.005, 2.607, 22.879], [0.909, 1.467, 19.205], [2.755, 9.006, 23.31], [2.751, 8.036, 19.212], [1.006, 4.079, 21.49], [1.0, 1.356, 21.295], [2.755, 3.756, 23.308], [9.753, 6.562, 23.249], [8.002, 6.607, 21.294], [1.434, 3.19, 18.411], [2.825, 9.397, 17.75], [6.253, 6.564, 23.248], [9.755, 3.753, 23.302], [6.225, 0.134, 19.607], [2.757, 10.444, 21.782], [9.715, 9.45, 17.948], [6.254, 1.315, 23.251], [6.254, 5.194, 21.778], [7.98, 0.117, 17.774], [9.759, 7.995, 19.445], [8.05, 6.786, 19.108], [4.608, 1.404, 19.173], [8.004, 9.33, 21.491], [6.254, 10.444, 21.781], [9.755, 9.002, 23.302], [6.255, 3.756, 23.305], [7.957, 1.53, 19.208], [4.502, 6.605, 21.292], [8.005, 5.338, 17.741], [4.7, 5.498, 17.592], [4.062, 2.337, 14.5], [6.226, 5.474, 19.656], [4.504, 4.078, 21.491], [4.504, 7.856, 22.878], [9.834, 7.347, 15.097], [4.535, 0.072, 17.614], [8.005, 2.608, 22.879], [6.334, 9.329, 17.655], [6.27, 4.039, 17.987], [4.504, 9.328, 21.492], [2.736, 5.493, 19.457], [2.758, 4.49, 17.694], [4.613, 6.853, 19.127], [9.756, 10.444, 21.779], [1.008, 9.33, 21.492], [2.755, 5.193, 21.778], [8.004, 4.08, 21.49], [9.716, 2.65, 19.514], [7.973, 2.911, 17.774], [6.224, 2.655, 19.48], [6.357, 7.975, 19.216], [4.616, 8.052, 17.402], [9.755, 1.312, 23.251], [1.004, 6.605, 21.294], [9.801, 5.435, 19.66], [1.126, 7.008, 15.9], [8.223, 8.1, 17.411], [2.584, 5.795, 16.041], [8.439, 8.717, 15.132], [10.295, 1.383, 15.378], [4.265, 7.472, 14.113], [10.208, 2.609, 16.613], [3.918, 9.157, 11.644], [3.213, 9.942, 13.906], [7.066, 2.748, 13.446], [5.313, 5.256, 14.628], [10.376, 7.875, 13.136], [0.645, 5.566, 17.482], [2.809, 1.221, 13.848], [4.959, 6.003, 12.944], [8.484, 0.884, 12.095], [4.477, 6.573, 15.908], [9.538, 10.075, 15.743], [1.56, 1.212, 15.148], [0.816, 8.06, 17.462], [6.765, 9.073, 15.629], [5.602, 3.371, 14.448]]}, "run_times": ["melt and quench of 2 cells with the learned potential PET-MAD, 64 runs (166 atoms): 2,293 to 5,733 s each on 4 vCPUs (AMD EPYC, Intel Xeon).", "r²SCAN relaxation, 127 runs (166 atoms): 90 to 1,188 s each on 16 vCPUs (AMD EPYC, Intel Xeon).", "HSE06 single point, 4 runs (166 atoms): 429 to 590 s each on 16 vCPUs (AMD EPYC)."]}